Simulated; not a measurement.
{"formula": "SnS", "space_group": "Cmc2_1", "property": "Bader charges", "method": {"name": "r²SCAN+rVV10, with Bader's analysis of the density", "program": "our DFT code", "known_error": "In our tests on over 100 crystals, our DFT code's and VASP's mean charges of an element differed by 0.01 e in the median, and by about 0.3 e at most, in perchlorates, where our DFT code's match a calculation with all the electrons."}, "notes": ["A Bader charge is not an oxidation state: in a salt it's usually smaller, and in an alloy it also counts how the atoms share the space.", "Our own script averages the atoms' charges, and gives any maximum of the density on a bond between two like atoms of a non-metal or metalloid to those atoms.", "The values leave out spin–orbit coupling.", "The remaining notes are on the crystal's structure and ground state.", "A real form can lie above another if it is made at high pressure or temperature. DFT can also misrank two forms, as r²SCAN puts rutile above anatase, and hcp Co above bcc."], "caution": "The crystal's structure or ground state is in some doubt; see the notes after the results.", "values": {"mean_charges_e": {"Sn": 1.02, "S": -1.02}, "mean_basin_volumes_Å3": {"Sn": 23.0, "S": 26.4}}, "structure": {"cell": {"a": 3.977, "b": 11.472, "c": 4.328}, "sites": [["Sn", "4a", 0, 0.1212, 0], ["S", "4a", 0, 0.3451, 0.103]], "relaxed_in": "r²SCAN+rVV10", "starting_structure": "a calculated one from the Alexandria database"}, "ground_state": {"method": "r²SCAN+rVV10", "program": "our DFT code", "energy_above_hull_meV_per_atom": 7, "magnetic_order": "none"}, "notes_on_the_results": {"notes": ["The remaining notes are on the crystal's structure and ground state.", "The crystal lies 7 meV per atom above another structure of this formula, a measured one (COD 8104281) in space group Pnma.", "At its size, the gap in r²SCAN+rVV10 is typically 20 to 40% too narrow, by our tests, and can be under half the real one."]}, "run_times": {"this_property": ["Our DFT code, r²SCAN+rVV10 single point with Bader charges (4 atoms, 420 k-points): 14 s on 4 vCPUs (AMD EPYC)."]}}